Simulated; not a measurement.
{"series": "added Cl, on bare HfN(100)", "what_changes": "the coverage", "about": "These values are gathered from the members' own records, and the series may have further members that aren't given here. A pair of members is compared in the methods that have both. The methods disagree on it if two put it in opposite orders, each by more than any stated margin, and it's otherwise too close to tell if one is within that margin. Signs are counted likewise. A percentage is null where the mean size is within the margin. Agreement between methods doesn't show that they're right.", "quantities": [{"quantity": "the mean energy of 1/2 Cl₂(g) → Cl(surface), in eV", "methods_and_checks": ["r²SCAN+rVV10, on the lowest structures that a search on learned potentials and DFT's relaxations found. A mean or a change counts from the starting surface. RPBE and rev-vdW-DF2 are single points on the r²SCAN+rVV10 structures and lattice, and of those only rev-vdW-DF2 has dispersion. The cell keeps the untreated lattice, so a modified layer can be strained. Energies have no zero-point, thermal or spin–orbit terms, and none is a barrier. These values haven't been checked against measurements."], "members": [{"member": "1.2 per nm², or 1/8 for each (1×1) cell of the unreconstructed face", "note": "The added atoms lie on the surface, and break none of its back bonds.", "r²SCAN+rVV10": -3.78, "RPBE": -3.17, "rev-vdW-DF2": -3.36}, {"member": "2.5 per nm², or 1/4 for each (1×1) cell of the unreconstructed face", "note": "The added atoms lie on the surface, and break none of its back bonds.", "r²SCAN+rVV10": -3.71, "RPBE": -3.08, "rev-vdW-DF2": -3.3}, {"member": "4.9 per nm², or 1/2 for each (1×1) cell of the unreconstructed face", "note": "The added atoms lie on the surface, and break none of its back bonds. Its own record lists a doubt.", "r²SCAN+rVV10": -3.62, "RPBE": -2.96, "rev-vdW-DF2": -3.22}, {"member": "7.4 per nm², or 3/4 for each (1×1) cell of the unreconstructed face", "note": "The added atoms lie on the surface, and break none of its back bonds. Its own record lists a doubt.", "r²SCAN+rVV10": -3.4, "RPBE": -2.67, "rev-vdW-DF2": -3.02}, {"member": "9.8 per nm², or 1 for each (1×1) cell of the unreconstructed face", "note": "The added atoms lie on the surface, and break none of its back bonds. Its own record lists a doubt.", "r²SCAN+rVV10": -3.25, "RPBE": -2.44, "rev-vdW-DF2": -2.87}, {"member": "14.7 per nm², or 3/2 for each (1×1) cell of the unreconstructed face", "note": "Back bonds broken in the cell: 10. Added atoms that lie beneath a neighbour: 5. Atoms other than H, N, O, S and halogens that lie over 1.2 Å from the starting places that they best match: 2 Hf (up to 5.8 Å; 2 lifted by over 1.5 Å, and at most 4.7). Its own record lists a doubt.", "r²SCAN+rVV10": -2.7, "RPBE": -2.2, "rev-vdW-DF2": -2.37}, {"member": "19.6 per nm², or 2 for each (1×1) cell of the unreconstructed face", "note": "Back bonds broken in the cell: 16. Added atoms that lie beneath a neighbour: 8. Atoms other than H, N, O, S and halogens that lie over 1.2 Å from the starting places that they best match: 8 Hf (up to 5.4 Å; 8 lifted by over 1.5 Å, and at most 5.4). With so many moved, another matching of the atoms could give far fewer broken and new bonds. The added atoms have parted a group of 32 of its own atoms from the rest, so which atom came from where is unsure. Its own record lists a doubt.", "r²SCAN+rVV10": -2.64, "RPBE": -2.01, "rev-vdW-DF2": -2.31}], "agreement": {"margin": 0.03, "all methods": {"on_each_member's_sign": {"agree": 7, "disagree": 0}, "on_each_pair's_order": {"agree": 21, "disagree": 0}}, "RPBE against r²SCAN+rVV10": {"on_each_member's_sign": {"agree": 7, "disagree": 0}, "on_each_pair's_order": {"agree": 21, "disagree": 0}, "mean_difference": 0.653, "mean_absolute_difference_as_percent_of_the_mean_size": 19.8, "mean_absolute_difference_in_changes_between_members_as_percent_of_their_mean_size": 20.7}, "rev-vdW-DF2 against r²SCAN+rVV10": {"on_each_member's_sign": {"agree": 7, "disagree": 0}, "on_each_pair's_order": {"agree": 21, "disagree": 0}, "mean_difference": 0.379, "mean_absolute_difference_as_percent_of_the_mean_size": 11.5, "mean_absolute_difference_in_changes_between_members_as_percent_of_their_mean_size": 7.7}}}, {"quantity": "the change of the work function, in eV", "methods_and_checks": [{"for": ["1.2 per nm², or 1/8 for each (1×1) cell of the unreconstructed face", "2.5 per nm², or 1/4 for each (1×1) cell of the unreconstructed face", "4.9 per nm², or 1/2 for each (1×1) cell of the unreconstructed face", "7.4 per nm², or 3/4 for each (1×1) cell of the unreconstructed face", "9.8 per nm², or 1 for each (1×1) cell of the unreconstructed face"], "about": "r²SCAN+rVV10, on the lowest structures that a search on learned potentials and DFT's relaxations found. A mean or a change counts from the starting surface. RPBE and rev-vdW-DF2 are single points on the r²SCAN+rVV10 structures and lattice, and of those only rev-vdW-DF2 has dispersion. The cell keeps the untreated lattice, so a modified layer can be strained. Energies have no zero-point, thermal or spin–orbit terms, and none is a barrier. These values haven't been checked against measurements."}, {"for": ["14.7 per nm², or 3/2 for each (1×1) cell of the unreconstructed face", "19.6 per nm², or 2 for each (1×1) cell of the unreconstructed face"], "about": "r²SCAN+rVV10, on the lowest structures that a search on learned potentials and DFT's relaxations found. A mean or a change counts from the starting surface. RPBE and rev-vdW-DF2 are single points on the r²SCAN+rVV10 structures and lattice, and of those only rev-vdW-DF2 has dispersion. The cell keeps the untreated lattice, so a modified layer can be strained. Energies have no zero-point, thermal or spin–orbit terms, and none is a barrier. These values haven't been checked against measurements. A rebuilt layer's shift of levels depends on the structure that its search ended in, which all the methods share. In 76 such layers a second search moved it by a mean 22% (0.24 eV) in r²SCAN+rVV10, and by up to 2 eV, with a change of sign. It moved 78 plain overlayers' shifts by a mean 4%, and seven of those by 0.05 to 0.5 eV."}], "members": [{"member": "1.2 per nm², or 1/8 for each (1×1) cell of the unreconstructed face", "r²SCAN+rVV10": 0.9, "RPBE": 0.99, "rev-vdW-DF2": 0.89}, {"member": "2.5 per nm², or 1/4 for each (1×1) cell of the unreconstructed face", "r²SCAN+rVV10": 1.69, "RPBE": 1.79, "rev-vdW-DF2": 1.6}, {"member": "4.9 per nm², or 1/2 for each (1×1) cell of the unreconstructed face", "note": "Its own record lists a doubt.", "r²SCAN+rVV10": 2.85, "RPBE": 2.94, "rev-vdW-DF2": 2.64}, {"member": "7.4 per nm², or 3/4 for each (1×1) cell of the unreconstructed face", "note": "Its own record lists a doubt.", "r²SCAN+rVV10": 3.26, "RPBE": 3.31, "rev-vdW-DF2": 2.99}, {"member": "9.8 per nm², or 1 for each (1×1) cell of the unreconstructed face", "note": "Its own record lists a doubt.", "r²SCAN+rVV10": 3.23, "RPBE": 3.25, "rev-vdW-DF2": 2.94}, {"member": "14.7 per nm², or 3/2 for each (1×1) cell of the unreconstructed face", "note": "Its own record lists a doubt.", "r²SCAN+rVV10": 3.53, "RPBE": 3.56, "rev-vdW-DF2": 3.22}, {"member": "19.6 per nm², or 2 for each (1×1) cell of the unreconstructed face", "note": "Its own record lists a doubt.", "r²SCAN+rVV10": 3.34, "RPBE": 3.36, "rev-vdW-DF2": 3.04}], "agreement": {"margin": 0.03, "all methods": {"on_each_member's_sign": {"agree": 7, "disagree": 0}, "on_each_pair's_order": {"agree": 20, "disagree": 0, "too_close_to_tell": 1}}, "RPBE against r²SCAN+rVV10": {"on_each_member's_sign": {"agree": 7, "disagree": 0}, "on_each_pair's_order": {"agree": 20, "disagree": 0, "too_close_to_tell": 1}, "mean_difference": 0.0571, "mean_absolute_difference_as_percent_of_the_mean_size": 2.1, "mean_absolute_difference_in_changes_between_members_as_percent_of_their_mean_size": 3.8}, "rev-vdW-DF2 against r²SCAN+rVV10": {"on_each_member's_sign": {"agree": 7, "disagree": 0}, "on_each_pair's_order": {"agree": 20, "disagree": 0, "too_close_to_tell": 1}, "mean_difference": -0.211, "mean_absolute_difference_as_percent_of_the_mean_size": 7.9, "mean_absolute_difference_in_changes_between_members_as_percent_of_their_mean_size": 12.1}}}, {"quantity": "the energy to take off HfCl(g), in eV", "methods_and_checks": ["r²SCAN+rVV10. Each value is one local removal from the lowest structure that a search found, with ligands from within 5 Å. What stays behind was only relaxed, so a value is an upper bound, and can jump by several eV between members with the atom that was within reach and how well its hole heals. All the methods share those structures, so their agreement doesn't make such a jump a trend in etching. None has been checked against a measurement. RPBE and rev-vdW-DF2 are single points on the r²SCAN+rVV10 structures and lattice, and of those only rev-vdW-DF2 has dispersion. The cell keeps the untreated lattice, so a modified layer can be strained. Energies have no zero-point, thermal or spin–orbit terms, and none is a barrier."], "members": [{"member": "1.2 per nm², or 1/8 for each (1×1) cell of the unreconstructed face", "note": "Bonds cut: 5 Hf–N. It had 1 of its 1 ligand already.", "r²SCAN+rVV10": 8.62, "RPBE": 7.18, "rev-vdW-DF2": 8.38}, {"member": "2.5 per nm², or 1/4 for each (1×1) cell of the unreconstructed face", "note": "Bonds cut: 5 Hf–N. It had 1 of its 1 ligand already.", "r²SCAN+rVV10": 8.43, "RPBE": 6.89, "rev-vdW-DF2": 8.21}, {"member": "4.9 per nm², or 1/2 for each (1×1) cell of the unreconstructed face", "note": "Bonds cut: 5 Hf–N. It had 1 of its 1 ligand already. Its own record lists a doubt.", "r²SCAN+rVV10": 8.24, "RPBE": 6.6, "rev-vdW-DF2": 8.06}, {"member": "7.4 per nm², or 3/4 for each (1×1) cell of the unreconstructed face", "note": "Bonds cut: 5 Hf–N. It had 1 of its 1 ligand already. Its own record lists a doubt.", "r²SCAN+rVV10": 7.77, "RPBE": 5.82, "rev-vdW-DF2": 7.6}, {"member": "9.8 per nm², or 1 for each (1×1) cell of the unreconstructed face", "note": "Bonds cut: 5 Hf–N. It had 1 of its 1 ligand already. Its own record lists a doubt.", "r²SCAN+rVV10": 7.75, "RPBE": 5.53, "rev-vdW-DF2": 7.57}, {"member": "19.6 per nm², or 2 for each (1×1) cell of the unreconstructed face", "note": "Bonds cut: 5 Hf–N. It had 1 of its 1 ligand already. Its own record lists a doubt.", "r²SCAN+rVV10": 8.19, "RPBE": 6.02, "rev-vdW-DF2": 7.97}], "agreement": {"margin": 0.03, "all methods": {"on_each_member's_sign": {"agree": 6, "disagree": 0}, "on_each_pair's_order": {"agree": 14, "disagree": 0, "too_close_to_tell": 1}}, "RPBE against r²SCAN+rVV10": {"on_each_member's_sign": {"agree": 6, "disagree": 0}, "on_each_pair's_order": {"agree": 14, "disagree": 0, "too_close_to_tell": 1}, "mean_difference": -1.83, "mean_absolute_difference_as_percent_of_the_mean_size": 22.4, "mean_absolute_difference_in_changes_between_members_as_percent_of_their_mean_size": 95.6}, "rev-vdW-DF2 against r²SCAN+rVV10": {"on_each_member's_sign": {"agree": 6, "disagree": 0}, "on_each_pair's_order": {"agree": 14, "disagree": 0, "too_close_to_tell": 1}, "mean_difference": -0.202, "mean_absolute_difference_as_percent_of_the_mean_size": 2.5, "mean_absolute_difference_in_changes_between_members_as_percent_of_their_mean_size": 8.0}}}, {"quantity": "the energy to take off HfCl₄(g), in eV", "methods_and_checks": ["r²SCAN+rVV10. Each value is one local removal from the lowest structure that a search found, with ligands from within 5 Å. What stays behind was only relaxed, so a value is an upper bound, and can jump by several eV between members with the atom that was within reach and how well its hole heals. All the methods share those structures, so their agreement doesn't make such a jump a trend in etching. None has been checked against a measurement. RPBE and rev-vdW-DF2 are single points on the r²SCAN+rVV10 structures and lattice, and of those only rev-vdW-DF2 has dispersion. The cell keeps the untreated lattice, so a modified layer can be strained. Energies have no zero-point, thermal or spin–orbit terms, and none is a barrier."], "members": [{"member": "4.9 per nm², or 1/2 for each (1×1) cell of the unreconstructed face", "note": "Bonds cut: 5 Hf–N and 4 Hf–Cl. It had none of its 4 ligands, and took 4 from other atoms. Its own record lists a doubt.", "r²SCAN+rVV10": 6.78, "RPBE": 4.4, "rev-vdW-DF2": 6.11}, {"member": "7.4 per nm², or 3/4 for each (1×1) cell of the unreconstructed face", "note": "Bonds cut: 3 Hf–Cl and 5 Hf–N. It had 1 of its 4 ligands, and took 3 from other atoms. Its own record lists a doubt.", "r²SCAN+rVV10": 5.2, "RPBE": 2.29, "rev-vdW-DF2": 4.65}, {"member": "9.8 per nm², or 1 for each (1×1) cell of the unreconstructed face", "note": "Bonds cut: 5 Hf–N and 4 Hf–Cl. It had 1 of its 4 ligands, and took 3 from other atoms. Its own record lists a doubt.", "r²SCAN+rVV10": 4.16, "RPBE": 0.57, "rev-vdW-DF2": 3.69}, {"member": "14.7 per nm², or 3/2 for each (1×1) cell of the unreconstructed face", "note": "Bonds cut: 2 Hf–Cl. It had 4 of its 4 ligands already. Its own record lists a doubt.", "r²SCAN+rVV10": 1.43, "RPBE": -0.39, "rev-vdW-DF2": 1.2}, {"member": "19.6 per nm², or 2 for each (1×1) cell of the unreconstructed face", "note": "Bonds cut: 5 Hf–N and 4 Hf–Cl. It had 1 of its 4 ligands, and took 3 from other atoms. Its own record lists a doubt.", "r²SCAN+rVV10": 4.27, "RPBE": 0.72, "rev-vdW-DF2": 3.83}], "agreement": {"margin": 0.03, "all methods": {"on_each_member's_sign": {"agree": 4, "disagree": 1}, "on_each_pair's_order": {"agree": 10, "disagree": 0}}, "RPBE against r²SCAN+rVV10": {"on_each_member's_sign": {"agree": 4, "disagree": 1}, "on_each_pair's_order": {"agree": 10, "disagree": 0}, "mean_difference": -2.85, "mean_absolute_difference_as_percent_of_the_mean_size": 65.2, "mean_absolute_difference_in_changes_between_members_as_percent_of_their_mean_size": 40.1}, "rev-vdW-DF2 against r²SCAN+rVV10": {"on_each_member's_sign": {"agree": 5, "disagree": 0}, "on_each_pair's_order": {"agree": 10, "disagree": 0}, "mean_difference": -0.472, "mean_absolute_difference_as_percent_of_the_mean_size": 10.8, "mean_absolute_difference_in_changes_between_members_as_percent_of_their_mean_size": 8.4}}}]}